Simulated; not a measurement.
{"formula": "CoNb2O6", "space_group": "Pbcn", "property": "the electronic and static permittivities, Born charges and optical vibrations at Γ", "method": {"name": "the dielectric response, starting from the crystal as relaxed in BLYP", "program": "our DFT code", "run_in": "BLYP", "as_run": ["Our DFT code calculated the response to a field and the vibrations at Γ by perturbation theory in BLYP, for the relaxed crystal, in its magnetic order."], "by_quantity": ["birefringence: BLYP, of the electrons alone, at long wavelengths; in size", "refractive index: BLYP, of the electrons alone, at long wavelengths"], "in_general": "Perturbation theory gives the electronic permittivity and, except in most magnets, the Born charges. Where it can't take the ground state's functional, another stands in. Harmonic vibrations give the ions' part. Against measurements, r²SCAN's electronic permittivity was typically 5% off (HSE06's 2%), at worst 31% high or 66% low, and the top frequency 3%. Across 120 crystals, r²SCAN's static permittivity was typically 4% off below 20, and 21% above. Our DFT code gives the electrons' response and force constants. A repeat uses VASP. Our own scripts take slopes where runs give only forces or Berry phases, impose symmetry and sum rules, find the modes, and apply Gonze and Lee's formulas.", "caveats": ["In our tests r²SCAN's ε∞ was 7% above measurement in GaAs, but 29% in Cu₂O, whose band edge has d states."]}, "notes": ["Our DFT code calculated the response to a field and the vibrations at Γ by perturbation theory in BLYP, for the relaxed crystal, in its magnetic order."], "caution": "Some of these results are doubtful; see the notes after them.", "values": {"electronic_permittivity": 7.14, "static_permittivity": 32.4, "refractive_index": 2.672, "birefringence": 0.251, "lowest_optical_vibration_at_Γ_in_cm⁻¹": 63, "highest_vibration_at_Γ_without_the_longitudinal_shift_in_cm⁻¹": 788, "highest_vibration_at_Γ_with_the_longitudinal_shift_in_cm⁻¹": 788}, "structure": {"cell": {"a": 14.337, "b": 5.858, "c": 5.122}, "sites": [["Co", "4c", 0, 0.1514, 0.25], ["Nb", "8d", 0.1599, 0.3211, 0.7502], ["O", "8d", 0.0783, 0.1223, 0.9093], ["O", "8d", 0.0964, 0.3919, 0.4271], ["O", "8d", 0.2448, 0.3722, 0.082]], "relaxed_in": "BLYP", "starting_structure": "a measured one from the Crystallography Open Database"}, "notes_on_the_results": {"notes": ["Electronic permittivity ε∞, with the ions held: 6.99 along a, 6.54 along b and 7.89 along c, with a mean of 7.14. Well below the gap and above the vibrations, the mean gives a refractive index of 2.672, and the birefringence is 0.251. In BLYP, whose gaps are usually too narrow, the least direct gap is only 0.45 eV, so the index and the figures that follow from it may be too large. In our tests r²SCAN's ε∞ was 7% above measurement in GaAs, but 29% in Cu₂O, whose band edge has d states.", "Born charges in e, as means over directions: Co +2.63 (principal values +2.29, +2.39 and +3.21), Nb +6.46 (principal values +5.61, +6.34 and +7.41), O1 −2.24 (principal values −4.33, −1.36 and −1.02), O2 −2.65 (principal values −4.29, −2.60 and −1.07), O3 −2.88 (principal values −5.12, −2.53 and −1.01).", "Static permittivity, with the ions free and the cell held: 27.7 along a, 28.1 along b and 41.4 along c, with a mean of 32.4. Of the 25.3 that the ions add to the mean, 7.39 comes from the vibration at 203 cm⁻¹ (kinetic energy 63% O, 22% Nb and 15% Co), 4.31 from that at 205 cm⁻¹ (65% O, 18% Nb and 17% Co) and 2.78 from that at 142 cm⁻¹ (43% Co, 35% Nb and 22% O). The lowest vibration that adds 0.1 or more is at 97 cm⁻¹ (51% Co, 27% Nb and 22% O), and adds 0.33. The polar vibrations' mean frequency, weighted by what each adds and taken over inverse squares, is 195 cm⁻¹.", "Optical vibrations at Γ, without the longitudinal shift, run from 63 to 788 cm⁻¹, and number 105. The lowest one's kinetic energy is 74% Nb and 25% O, and the highest one's 87% O and 13% Nb. With the field that a long polar wave brings, the polar vibrations reach 774 cm⁻¹ at most, so the highest frequency is still the 788 of one that isn't polar."], "on_the_method": {"caveats": ["In BLYP, whose gaps are usually too narrow, the least direct gap is only 0.45 eV, so the index and the figures that follow from it may be too large."]}}, "run_times": {"this_calculation": ["Our DFT code, BLYP DFPT Γ-point phonons, permittivity and Born charges with their ground state (36 atoms, 100 k-points, 400-point k-mesh for the field's response in a reduced basis, spin-polarised): 63 min on 32 vCPUs (Intel Xeon)."]}}